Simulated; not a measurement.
{"formula": "Ti2PdPtSn2", "space_group": "Pm", "property": "spin–orbit splittings at the band edges", "method": {"name": "r²SCAN with spin–orbit coupling", "program": "dft", "known_error": "In our tests on 11 semiconductors with no atom heavier than tellurium, r²SCAN's split-off energies were typically 5% under the measured ones (in Carrier and Wei, arXiv:cond-mat/0403409), while its gaps are usually too narrow, and its spin splittings have had only one test against measurement (Sakano et al., arXiv:1205.3005)."}, "notes": ["The bands, and so the gap, were made self-consistent with spin–orbit coupling, with no atom moved.", "Coordinates of k are in the reciprocal axes of the conventional cell.", "The remaining notes are on the crystal's structure and ground state.", "In an intermetallic compound, boride, carbide or silicide of a transition metal, the gap in r²SCAN can be too wide as well as too narrow."], "structure": {"cell": {"a": 7.569, "b": 4.37, "c": 14.491, "beta": 100.01}, "sites": [["Ti", "1a", 0, 0, 0], ["Ti", "1a", 0.2484, 0, 0.75], ["Ti", "1a", 0.4976, 0, 0.4989], ["Ti", "1a", 0.7495, 0, 0.2496], ["Ti", "1b", 0.0032, 0.5, 0.5011], ["Ti", "1b", 0.2516, 0.5, 0.2509], ["Ti", "1b", 0.501, 0.5, 1.0001], ["Ti", "1b", 0.7529, 0.5, 0.7509], ["Pd", "1a", 0.0631, 0, 0.1878], ["Pd", "1a", 0.5629, 0, 0.6876], ["Pd", "1a", 0.8129, 0, 0.4376], ["Pd", "1b", 0.5629, 0.5, 0.1877], ["Pt", "1a", 0.3131, 0, 0.9378], ["Pt", "1b", 0.063, 0.5, 0.6878], ["Pt", "1b", 0.3127, 0.5, 0.4375], ["Pt", "1b", 0.8132, 0.5, 0.9379], ["Sn", "1a", 0.1218, 0, 0.374], ["Sn", "1a", 0.3757, 0, 0.1266], ["Sn", "1a", 0.6248, 0, 0.8738], ["Sn", "1a", 0.8719, 0, 0.6238], ["Sn", "1b", 0.1261, 0.5, 0.8756], ["Sn", "1b", 0.3791, 0.5, 0.6262], ["Sn", "1b", 0.6285, 0.5, 0.3749], ["Sn", "1b", 0.8763, 0.5, 0.1268]], "relaxed_in": "r²SCAN", "starting_structure": "a calculated one from the Open Quantum Materials Database"}, "values": {"r²SCAN_gap_without_the_coupling_eV": 0.71, "r²SCAN_gap_with_the_coupling_eV": 0.65, "valence_top_at": "Γ", "conduction_bottom_at": "near k = (0.48, 0.5, −0.46)", "valence_spin_splitting_meV": 0, "conduction_spin_splitting_meV": 8, "conduction_spin_splitting_coefficient_α_eV_Å": 0.18}, "ground_state": {"method": "r²SCAN", "program": "dft", "energy_above_hull_meV_per_atom": 1, "magnetic_order": "none"}, "notes_on_the_results": {"notes": ["Without the coupling, the valence edge at Γ has three levels within 4.2 meV. With it, the second pair of levels there lies under 1 meV lower than the first, and the third 192 meV lower. The closest fit to one threefold level has a split-off energy of 192 meV. That doesn't count as a value, since without the coupling another level lies only 209 meV beyond them, and may be among those pairs.", "Without the coupling, the conduction edge isn't a threefold level that lies clear of the other bands, so it gets no split-off energy.", "Spins at the valence edge: the band's two branches lie within 1 meV of each other. At Γ the level is fourfold, or nearly, so no one linear coefficient describes it.", "Spins at the conduction edge: the band's two branches lie 8.1 meV apart. The edge lies 0.023 Å⁻¹ from the zone-boundary point k = (0.5, 0.5, −0.5), where time reversal makes them meet, and 2.5 meV lower than the band there. Near that point they part by 2αk, with a linear coefficient α of 0.18 eV Å roughly across [3 0 1] and next to nothing along it. The spins turn the opposite way to k as k goes round the point, in Dresselhaus's pattern. Their component along any one axis makes up at most 51% of their squared length, with each direction of k weighted by its splitting squared. Rashba's pattern makes up 0% of the spins' squared length, with the same weights."]}, "run_times": {"this_property": ["r²SCAN+SOC single point with band energies (24 atoms, 36 k-points, with a search for the band edges over many further k-points): 4.3 min on 16 vCPUs (AMD EPYC)."]}}